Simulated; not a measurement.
{"formula": "BaPd2P3", "space_group": "P2_1/c", "property": "band gap", "method": {"name": "HSE06, without phonons or spin–orbit coupling, but for the values that name the coupling", "program": "dft", "known_error": "In our tests on nine compounds of Pd, Pt or Ir without moments, none an oxide, fluoride or chloride, HSE06 missed the measured gap by 0.3 eV on average, either way."}, "notes": ["HSE06's band edges were sought on its k-mesh, at points where the ground state's bands lie at or near their edges, and where its own levels pointed to a narrower gap. So a place that symmetry doesn't fix is usually taken from those bands, and is only rough.", "The change that spin–orbit coupling makes to the gap is from HSE06 made self-consistent with it.", "Coordinates of k are in the reciprocal axes of the conventional cell."], "values": {"band_gap_eV": 0.28, "gap_type": "indirect", "valence_top_at": "zone-boundary point k = (0, 0.5, 0.5)", "conduction_bottom_at": "near k = (0, 0.44, 0)", "least_direct_gap_eV": 0.35, "least_direct_gap_at": "near k = (0.02, 0.49, 0.09)", "band_gap_with_spin_orbit_eV": 0.28, "least_direct_gap_with_spin_orbit_eV": 0.35}, "structure": {"cell": {"a": 8.591, "b": 5.792, "c": 11.474, "beta": 107.83}, "sites": [["Ba", "4e", 0.2414, 0.0655, 0.3521], ["Pd", "2a", 0, 0, 0], ["Pd", "2b", 0.5, 0, 0], ["Pd", "4e", 0.3358, 0.5265, 0.1643], ["P", "4e", 0.07, 0.1157, 0.5725], ["P", "4e", 0.2757, 0.6054, 0.5789], ["P", "4e", 0.4501, 0.1636, 0.1724]], "relaxed_in": "r²SCAN", "starting_structure": "a calculated one from the Open Quantum Materials Database"}, "ground_state": {"method": "r²SCAN", "program": "dft", "energy_above_hull_meV_per_atom": 0, "band_gap_eV": 0.05, "magnetic_order": "none"}, "notes_on_the_results": {"notes": ["At their nearest, the two edges' k-points lie 0.29 Å⁻¹ apart."]}, "run_times": {"this_property": ["HSE06 single point with band energies, 4 runs (24 atoms, 36 k-points): from 62 s to 95 s (both of those: bands at 15 k-points) on 32 vCPUs (Intel Xeon), summing to 5.0 min.", "HSE06 single point with band energies, 8 runs (24 atoms): from 32 s (9 k-points, bands at 9 k-points) to 3.9 min (18 k-points, bands at 16 k-points) on 16 vCPUs, summing to 12 min.", "r²SCAN+SOC single point with band energies (24 atoms, 24 k-points, with a search for the band edges over many further k-points): 35 s on 16 vCPUs (AMD EPYC).", "HSE06+SOC single point with band energies, 4 runs (24 atoms, 18 k-points): from 4.5 min (bands at 3 k-points) to 21 min (bands at 16 k-points) on 16 vCPUs, summing to 62 min.", "Together these used 23 vCPU-hours."]}}